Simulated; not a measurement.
{"formula": "Hf4AlP", "space_group": "I422", "property": "electric field gradients and quadrupole couplings", "method": {"name": "r²SCAN", "program": "dft", "known_error": "In our tests on 74 crystals, 83 quadrupole couplings of various elements lay typically 10% from the measured ones, and within 25% four times in five, though small ones can be far off."}, "notes": ["The gradients are for atoms at rest. Vzz is the tensor's principal value of largest size. A coupling is the size of eQVzz/h, for the isotope's tabulated quadrupole moment Q (Stone, IAEA, INDC(NDS)-0833, 2021).", "Spin–orbit coupling is left out, which can move the gradients at and beside Hf. In our tests it moved some heavy elements' by next to nothing, and Bi's in Bi₂Se₃ by over half."], "caution": "Some of these results are doubtful; see the notes after them.", "structure": {"cell": {"a": 6.59, "c": 5.182}, "sites": [["Hf", "8j", 0.1551, 0.6551, 0.25], ["Al", "2a", 0, 0, 0], ["P", "2b", 0, 0, 0.5]], "relaxed_in": "r²SCAN", "starting_structure": "a calculated one, made by putting other elements into a structure from the Materials Project or the Crystallography Open Database and relaxing it with the learned potential PET-OMat"}, "values": {"sites": {"Hf": {"Vzz_1e21_V_per_m2": -15.7, "asymmetry": 0.66, "isotope": "177Hf", "quadrupole_coupling_size_MHz": 1277, "highest_NQR_line_MHz": 261}, "Al": {"Vzz_1e21_V_per_m2": 4.77, "asymmetry": 0.0, "Vzz_axis": "along c (towards a neighbouring P)", "isotope": "27Al", "quadrupole_coupling_size_MHz": 16.9, "highest_NQR_line_MHz": 5.07}, "P": {"Vzz_1e21_V_per_m2": 2.15, "asymmetry": 0.0}}}, "ground_state": {"method": "r²SCAN", "program": "dft", "energy_above_hull_meV_per_atom": 0, "magnetic_order": "none"}, "notes_on_the_results": {"notes": ["By Löwdin's projections, Al's p orbital along the axis of Vzz holds 0.61 electrons, and the two across it 0.97 each on average. These counts move charge from anions to cations, so they compare only between sites with like neighbours, and to about 0.03 electron. In our tests such counts followed large changes of a gradient, but not always those of about 10%.", "At Hf and P, a coarser mesh of k-points may change the gradient by up to a quarter, or by 0.04 × 10²¹ V/m² where it is small."]}, "run_times": {"this_property": ["r²SCAN single point with electric field gradients (6 atoms, 16×16×16 k-mesh): 23 s on 16 vCPUs (AMD EPYC).", "r²SCAN single point with electric field gradients (6 atoms, 12×12×12 k-mesh): 42 s on 4 vCPUs (AMD EPYC).", "r²SCAN single point (6 atoms, 768 k-points): 33 s on 4 vCPUs (AMD EPYC).", "Together these used 11 vCPU-minutes."]}}